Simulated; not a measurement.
{"formula": "Sr4Fe3ReO12", "space_group": "Im-3m", "property": "magnetic ordering temperature, exchange couplings and magnons", "method": {"name": "r²SCAN linear response, with a classical Monte Carlo", "program": "The DFT code and UppASD 6.0.2", "known_error": "On insulators it came within a fifth of the measured ordering temperature for 10 of 16 in our first test, but within a quarter for only 3 of 11 in a second, where it gave 0.5 to 5 times the measured one."}, "notes": ["The spins are turned slightly, with all the electrons free to relax, and the energy is mapped on E = −Σ J e·e over pairs of unit vectors, so a positive J favours parallel spins.", "The magnons are from linear spin-wave theory without anisotropy.", "The response is on a k-mesh of 54 points, with 412 empty bands and a smearing of 0.05 eV.", "The response leaves out the U with which the crystal was relaxed.", "The Curie–Weiss temperature is much rougher than an ordering temperature, and can have the wrong sign where couplings compete.", "A coupling's neighbours are the number of such pairs that an atom of its first site has, on average.", "With the same couplings, quantum spins S would have mean-field and Curie–Weiss temperatures (S + 1)/S times as large as these classical ones.", "For Cr, Mn, Fe and Ni, r²SCAN's couplings are about 1.1 to 1.7 times too strong (judging by Alaei et al., arXiv:2504.15764). Classical spins order too low, which partly hides that in the temperature.", "The values leave out spin–orbit coupling.", "The remaining notes are on the crystal's structure and ground state.", "In our tests on oxides, the gap in r²SCAN with a U missed measured ones by 0.5 eV on average, and was about as often too wide as too narrow.", "With spin–orbit coupling a gap in r²SCAN+U is usually too narrow, so it needn't be nearer the real one than the gap without.", "r²SCAN+U can choose the wrong magnetic order, or give one to a crystal that really has none."], "caution": "Some of these results are doubtful; see the notes after them.", "values": {"neel_temperature_K": 396, "mean_field_temperature_K": 676, "curie_weiss_temperature_K": -787, "model_keeps_the_order": true, "magnon_bandwidth_meV": 81, "fastest_magnon_speed_km_per_s": 25, "mean_spins_with_what_they_induce_μB": {"Fe": 4.75}, "chief_couplings": [{"pair": "Fe–Fe", "distance_Å": 3.95, "neighbours": 4, "spins": "opposed", "J_meV": -47.3}, {"pair": "Fe–Fe", "distance_Å": 5.58, "neighbours": 8, "spins": "parallel", "J_meV": -1.4}, {"pair": "Fe–Fe", "distance_Å": 7.89, "neighbours": 2, "spins": "parallel", "J_meV": -5.6}, {"pair": "Fe–Fe", "distance_Å": 7.89, "neighbours": 4, "spins": "parallel", "J_meV": 1.9}]}, "structure": {"cell": {"a": 7.89}, "sites": [["Sr", "8c", 0.25, 0.25, 0.25], ["Fe", "6b", 0, 0.5, 0.5], ["Re", "2a", 0, 0, 0], ["O", "12d", 0.25, 0, 0.5], ["O", "12e", 0.2357, 0, 0]], "relaxed_in": "r²SCAN+U (U = 2.5 eV on Fe)", "starting_structure": "a calculated one from the Materials Project"}, "ground_state": {"method": "r²SCAN+U", "program": "dft", "energy_above_hull_meV_per_atom": 13, "magnetic_order": "antiferromagnetic"}, "notes_on_the_results": {"notes": ["In this calculation it is an insulator, with a gap of 0.20 eV. That is judged on a k-mesh, between whose points so narrow a gap may close.", "All of one atom's couplings add up to: Fe +175 meV. In such a sum each counts as positive where it favours this order. The model fades them out between 7 and 14 Å, and each sum is of the faded ones, though the chief couplings are given whole. In the model, parallel spins lie 189 meV per spin above this order, with the structure held.", "In the model this order is stable against every small turn, so no spiral, canting or other order lies lower.", "The remaining notes are on the crystal's structure and ground state.", "The ground state's band edges weren't searched for again with spin–orbit coupling, so its gap with that may be too wide."]}, "run_times": {"this_property": ["r²SCAN single point (40 atoms, 32 k-points, spin-polarised, light settings): 37 s on 4 vCPUs (Intel Xeon).", "r²SCAN single point with exchange couplings (40 atoms, 54 k-points, spin-polarised): 9.3 min on 16 vCPUs (Intel Xeon).", "UppASD, classical Heisenberg Monte Carlo temperature scan with the model's ground state and spin waves (6 spins and 414 couplings per cell, supercells of some thousands of spins): 17 s on 16 vCPUs (Intel Xeon).", "Together these used 2.6 vCPU-hours."]}}